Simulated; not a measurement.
{"formula": "AgCd2GaS4", "space_group": "I-42m", "property": "surface energy and band edges", "of": {"face": "(1 0 1)", "termination": "half a plane of Ag, with S at 0.79 Å beneath it as cut"}, "method": {"name": "r²SCAN on a slab, with HSE06 for the band edges that are marked so", "program": "dft", "known_error": "In our tests on ten faces, ionisation energies were on average 0.4 eV off in HSE06 and 0.8 in r²SCAN, and up to 1.1 and 1.7 too low (MgO), and seven faces' affinities 0.3 and 0.4 eV off on average, and up to 0.9 and 1.2; the surface energy is untested."}, "notes": ["The cut leaves half of one plane on each side, and a face that ends in a whole plane can have very different values.", "The cut breaks 5.5 Ag–S (2.58 Å) and 5.5 Cd–S (2.54 Å) bonds per nm², for the two new faces together.", "The slab is bare and stoichiometric. A learned potential (PET-OMat) chose its cut and starting positions, from which r²SCAN relaxed it, with its middle held. A reconstruction may have been missed.", "The remaining notes are on the crystal's structure and ground state.", "r²SCAN puts Cu's and Ag's filled d levels too high, so such a compound's gap is typically 0.6 to 1.1 eV too narrow, and can close."], "caution": "Some of these results are doubtful; see the notes after them.", "structure": {"cell": {"a": 5.829, "c": 11.036}, "sites": [["Ag", "2a", 0, 0, 0], ["Cd", "4d", 0, 0.5, 0.25], ["Ga", "2b", 0, 0, 0.5], ["S", "8i", 0.2292, 0.2292, 0.3834]], "relaxed_in": "r²SCAN", "starting_structure": "a calculated one from the Alexandria database", "slab": {"atoms": 64, "thickness_A": 20.6, "surface_cell": {"a": 5.83, "b": 12.48, "gamma": 90.0}}}, "values": {"surface_energy_J_per_m2": 0.49, "ionisation_energy_eV": 6.01, "electron_affinity_eV": 4.56, "ionisation_energy_hse06_eV": 6.45, "electron_affinity_hse06_eV": 4.35, "gap_at_face_eV": 1.45, "tensile_surface_stress_averaged_over_directions_N_per_m": -0.2, "outer_atoms_move_out_from_slab_middle_A": {"Ag": -0.99}}, "ground_state": {"method": "r²SCAN", "program": "dft", "energy_above_hull_meV_per_atom": 1, "magnetic_order": "none"}, "notes_on_the_results": {"notes": ["Relaxing moves Ag atoms by up to 1.1 Å, so the values are of a face that has rearranged, and may no longer end as it was cut."]}, "run_times": {"this_property": ["The learned potential PET-OMat, first guess at the structure, which DFT may not use (8 atoms): 10 s on 4 vCPUs (AMD EPYC).", "The learned potential PET-OMat, screening and relaxations of candidate slabs, 3 runs (at most 128 atoms): from 37 s (1 face) to 3.7 min (13 faces) on 16 vCPUs, summing to 5.7 min.", "r²SCAN single point, 4 runs (cell with vacuum): from 14 s (40 atoms, 9 k-points) to 48 s (64 atoms, 8 k-points) on 16 vCPUs (AMD EPYC), summing to 1.8 min.", "r²SCAN single point, 9 runs: from 11 s (8 atoms, 54 k-points) to 58 s (32 atoms, 16 k-points, cell with vacuum) on 4 vCPUs (AMD EPYC), summing to 4.1 min.", "r²SCAN relaxation in a fixed cell, 6 runs (cell with vacuum): from 12 s (24 atoms, 9 k-points, 5 steps) to 58 s (64 atoms, 6 k-points, 5 steps) on 16 vCPUs (AMD EPYC), summing to 2.6 min.", "r²SCAN single point with band energies, 3 runs (cell with vacuum): from 38 s (40 atoms, 9 k-points, bands at 13 k-points) to 2.1 min (64 atoms, 8 k-points, bands at 18 k-points) on 16 vCPUs (AMD EPYC), summing to 3.4 min.", "r²SCAN single point with band energies (8 atoms, 75 k-points, bands at 1 k-point): 10 s on 4 vCPUs (AMD EPYC).", "HSE06 single point with band energies (8 atoms, 75 k-points, bands at 2 k-points): 23 s on 16 vCPUs (AMD EPYC).", "HSE06 single point, 3 runs (cell with vacuum): from 24 s (24 atoms, 4 k-points) to 1.8 min (48 atoms, 3 k-points) on 16 vCPUs (AMD EPYC), summing to 3.0 min.", "Together these used 4.8 vCPU-hours.", "These runs were for 3 cuts of its faces together."]}}